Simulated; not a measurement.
{"formula": "Ba2ZnSi2O7", "space_group": "C2/c", "property": "relaxed structure and ground state", "method": {"name": "revPBE+D3", "program": "dft", "in_general": "The crystal is relaxed with density functional theory in a plane-wave PAW code, using revPBE+D3, with spin. That is revPBE, a GGA functional, with the D3(BJ) correction for dispersion forces. DFT starts from a learned potential's guess (PET-MAD or PET-OMat) where that lies near the starting structure, and from the starting structure too where the guess goes far. A few collinear magnetic orders are tried wherever a moment survives, and the relaxation keeps the starting symmetry unless such an order lowers it. All this is at 0 K, for perfectly ordered crystals, without zero-point energy, spin–orbit coupling or a Hubbard U."}, "values": {"volume_Å3_per_atom": 15.01, "density_g_per_cm3": 4.68, "formation_energy_eV_per_atom": -2.731, "band_gap_eV": 4.33, "least_direct_gap_eV": 4.42, "magnetic_order": "none"}, "structure": {"cell": {"a": 8.467, "b": 10.767, "c": 8.485, "beta": 111.29}, "sites": [["Ba", "8f", 0.2259, 0.0421, 0.4737], ["Zn", "4e", 0, 0.7407, 0.25], ["Si", "8f", 0.1142, 0.2827, 0.1369], ["O", "4e", 0, 0.336, 0.25], ["O", "8f", 0.0273, 0.3551, 0.955], ["O", "8f", 0.1093, 0.1324, 0.132], ["O", "8f", 0.198, 0.155, 0.7639]], "relaxed_in": "revPBE+D3", "starting_structure": "a measured one from the Crystallography Open Database", "before_relaxation": {"space_group": "C2/c", "cell": {"a": 8.434, "b": 10.722, "c": 8.436, "beta": 111.3}, "sites": [["Ba", "8f", 0.226, 0.0427, 0.4738], ["Zn", "4e", 0, 0.7414, 0.25], ["Si", "8f", 0.114, 0.2821, 0.137], ["O", "4e", 0, 0.3332, 0.25], ["O", "8f", 0.0284, 0.3528, 0.9561], ["O", "8f", 0.1099, 0.1327, 0.1321], ["O", "8f", 0.1998, 0.1569, 0.7656]]}}, "measured": ["Measured at an unlisted temperature: a = 8.434 Å, b = 10.722 Å, c = 8.436 Å and β = 111.30° (Kaiser and Jeitschko, Zeitschrift für Kristallographie - New Crystal Structures 217, 25, 2002; COD 8100589). The relaxed volume is 1.4% larger. In the measured cell, the relaxed fractional coordinates put every atom within 0.03 Å of its measured place."], "notes_on_the_results": {"notes": ["Relaxed Ba₂ZnSi₂O₇: space group C2/c, 24 atoms in the primitive cell, 15.01 Å³ per atom, 4.68 g/cm³", "Neighbours: Ba has 8 O at 2.70 to 2.94 Å. Zn has 4 O (2 at 1.96 and 2 at 1.99 Å) [ZnO₄ tetrahedron, angles 100 to 117°]. Si has 4 O (1 at 1.62, 2 at 1.65 and 1 at 1.69 Å) [SiO₄ tetrahedron, angles 102 to 117°]. O1 has 2 Si at 1.69 Å (140° apart) and 2 Ba at 2.94 Å. O2 and O4 have 1 Si at 1.65 Å, 1 Zn at 1.96 to 1.99 Å (Si–O–Zn 116 to 117°) and 2 Ba at 2.72 to 2.84 Å. O3 has 1 Si at 1.62 Å and 3 Ba (1 at 2.70, 1 at 2.82 and 1 at 2.87 Å). The shortest Zn–Si distance is 3.08 Å, Si–Si 3.18 Å, Ba–Si 3.38 Å and Ba–Zn 3.89 Å.", "Formation energy: −2.731 eV per atom, from bcc Ba (space group Im-3m), hcp Zn (space group P6_3/mmc), Si (space group Fd-3m) and O₂ molecules.", "Magnetism: no moments survive from a start with parallel spins.", "Band gap (revPBE+D3): 4.33 eV, indirect, from the zone-boundary point k = (0, 1, 0) to Γ. The least direct gap is 4.42 eV, at Γ. Here k is in the reciprocal axes of the conventional cell."]}, "run_times": {"this_calculation": ["The learned potential PET-MAD, first guess at the structure, which DFT may not use (24 atoms): 10 s on 4 vCPUs (Intel Xeon).", "revPBE+D3 single point (24 atoms, 30 k-points, spin-polarised): 13 s on 4 vCPUs (AMD EPYC).", "revPBE+D3 single point (24 atoms, 120 k-points): 10 s on 16 vCPUs (Intel Xeon).", "revPBE+D3 relaxation (24 atoms, 30 k-points, 6 steps): 7 s on 16 vCPUs (AMD EPYC).", "revPBE+D3 single point with band energies (24 atoms, 30 k-points, bands at 72 k-points): 12 s on 16 vCPUs (Intel Xeon).", "revPBE+D3 single point with band energies (24 atoms, 30 k-points, bands at 10 k-points): 9 s on 4 vCPUs (AMD EPYC).", "s-dftd3, D3 dispersion energies at several volumes (24 atoms): 1 s on 4 vCPUs (Intel Xeon).", "Together these used 9.9 vCPU-minutes."]}}